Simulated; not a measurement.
{"formula": "BaMgO2", "space_group": "Cmcm", "property": "point defect", "of": {"defect": "F on O's site", "site": ["O", "4c", 0, 0.6887, 0.25]}, "method": {"name": "r²SCAN supercell at one k-point, searched from several starting structures in PBEsol, relaxed in VASP, given its energies by single points in our DFT code, corrected for its size, and set against HSE06's band edges", "program": "VASP 6.6.1 for the supercells' structures, with our DFT code for their energies, our DFT code for the band edges and the permittivity, and pydefect 0.10.1 for the correction", "known_error": "Twenty donors' levels were 0.15 eV from measured ones on average, but the seven deeper than 0.1 eV were 0.4 off and the worst 1.4; formation energies were 0.5 eV off for Schottky and Frenkel pairs, nearly all in halides, and a like calculation of neutral oxygen vacancies was 0.8 eV off. All those tests but the oxygen vacancies' had VASP's energies for the supercells, and not our DFT code's. The cells weren't relaxed again in our DFT code, which would usually change the energies only slightly."}, "notes": ["Charges from +1 to −1 were calculated, in a supercell of 48 atoms whose images lie 10.0 Å apart. There, at one mean-value k-point, away from Γ, VASP relaxed eleven defect structures with PBEsol, and then, with r²SCAN, the best at each charge that the defect held. A relaxation stops, often at its first step in the second functional, once it is predicted to gain under 4 meV more in the first or 8 meV in the second, and that gain is counted. One that runs out of steps may have up to 50 meV left. The size correction (after Kumagai and Oba) uses a static permittivity of 13 to 21 by axis. Of two sites it is on the one that is lowest at a charge of +1, by 0.05 eV in PBEsol. Its other charges were started only there, and on another site its levels may differ.", "The remaining notes are on the crystal's structure and ground state.", "The gap in r²SCAN is typically 20 to 30% too narrow, by our tests."], "caution": "Some of these results are doubtful; see the notes after them.", "structure": {"cell": {"a": 3.484, "b": 12.075, "c": 5.985}, "sites": [["Ba", "4c", 0, 0.3717, 0.25], ["Mg", "4c", 0, 0.1039, 0.25], ["O", "4a", 0, 0, 0], ["O", "4c", 0, 0.6887, 0.25]], "relaxed_in": "r²SCAN", "starting_structure": "a calculated one from the Open Quantum Materials Database"}, "values": {"host_band_gap_eV": 4.68, "stable_charges": [1, 0], "transition_levels": [{"charges": "+1/0", "above_valence_band_eV": 4.66, "below_conduction_band_eV": 0.03, "kind": "shallow donor"}], "formation_energy_with_fermi_level_at_valence_band_top_eV": {"+1": -2.97, "0": 1.68, "-1": 6.7}, "formation_energy_with_fermi_level_in_mid_gap_eV": -0.63, "growth_for_these_energies": {"favours_the_defect": "most", "chemical_potentials_from_elements_at_0_K_eV": {"F": -6.25, "O": -5.46}, "in_equilibrium_with": ["the phases into which the crystal would decompose, in its place", "solid BaO from the Materials Project", "solid BaF₂ from the Materials Project", "solid Ba₂O from our own calculations"]}}, "ground_state": {"method": "r²SCAN", "program": "our DFT code", "energy_above_hull_meV_per_atom": 72, "magnetic_order": "none"}, "notes_on_the_results": {"notes": ["Aligned by the mean electrostatic potential, HSE06's valence-band top lies 0.77 eV below r²SCAN's, and its conduction-band bottom 0.25 eV above r²SCAN's, whose gap is 3.66 eV with the supercell's settings. Unless it is said below, a deep level stays put while those edges move, so its depth changes by that edge's shift.", "The formation energies and levels are from single points in our DFT code with r²SCAN, at the same k-point, on the structures that VASP relaxed: the perfect cell's and the defect's at charges of +1 and −1. The elements' energies are our DFT code's too, as the chemical potentials are. The structures, the spins, the orbitals that decide which states count and the band masses are VASP's. So are r²SCAN's own gap and band edges above.", "The level (+1/0) is shallow: no deeper state of its electron was found by a search that began in PBEsol, and a hydrogen-like model with a calculated band mass of 0.53 free-electron masses binds it by roughly 0.03 eV. No negative state was found to be stable in the gap (though the crossing (+1/−1) lies only 0.15 eV inside the conduction band).", "At a charge of +1, it has 2 Mg at 2.10 Å and 2 Ba at 3.00 Å, where O had 2 Mg at 2.02 Å and 2 Ba at 2.81 Å.", "At a charge of −1 it or the atoms near it can rearrange, but the best such structure that was found misses being stable by 0.33 eV where it comes nearest: it has 1 Mg at 1.97 Å and 3 Ba at 2.55 Å, where O had 2 Mg at 2.02 Å and 2 Ba at 2.81 Å (of which 2 Mg are now 3.15 to 3.19 Å away), and lies 1.9 Å off the site.", "These energies put the crystal 72 meV per atom above its competing phases of other formulas, so it is taken as level with them, which narrows the chemical potentials' range or fixes them.", "At a charge of −1 the extra electrons spread widely from each of the search's usual starting structures that settled in PBEsol, whose conduction band lies too low. So three distorted starting structures were relaxed again at a k-point where that band lies 0.92 eV higher. The lowest structure that kept those electrons localised was relaxed in r²SCAN at the usual k-point, and kept them there too.", "F₂ and O₂ are taken as no richer than at 1000 K and 1 bar, and all else is at 0 K. With the Fermi level less than 2.97 eV above the valence-band top its energy is below zero, so it would form until it had pushed the Fermi level back. No growth is in equilibrium with so unstable a crystal. Its own atoms' chemical potentials are on average 0.07 eV higher than those that are used, and one element's may be many times that, which would shift the formation energies, but not the levels.", "Only the nearest neighbours are listed, so longer bonds may be left out. HSE06 often makes so wide a gap too narrow, by a few tenths of an eV or, in the widest, by over 2 eV, so levels may lie further from one edge or both than is given, and one just inside the true gap may be missed. The edges' error also passes into the formation energies of charged states, and of those with a shallow or localised carrier.", "The remaining notes are on the crystal's structure and ground state.", "The crystal's relaxation began in space group Pnma with 16 atoms in the primitive cell, and ended within 0.03 Å of the higher symmetry of space group Cmcm.", "Another structure of this formula, one from the Materials Project in space group P3_121, lies 17 meV per atom below the crystal."]}, "run_times": {"this_property": ["Our DFT code, r²SCAN single point (8 atoms, 80 k-points): 7 s on 4 vCPUs (Intel Xeon).", "Our DFT code, HSE06 single point with band energies (8 atoms, 48 k-points, bands at 1 k-point): 15 s on 16 vCPUs (Intel Xeon).", "Our DFT code, r²SCAN single point with band energies (8 atoms, 162 k-points, bands at 4 k-points): 9 s on 4 vCPUs (Intel Xeon).", "Our DFT code, r²SCAN DFPT Γ-point phonons, permittivity and Born charges with their ground state (8 atoms, 80 k-points, further k-points of its own for the field's response): 12 s on 16 vCPUs (AMD EPYC).", "pydefect, finite-size charge corrections, 12 runs: 1 to 3 s each on 4 vCPUs, summing to 23 s.", "Our DFT code, r²SCAN single point, 3 runs (48 atoms, 1 k-point): from 15 s (charged cell) to 19 s on 4 vCPUs (Intel Xeon), summing to 51 s.", "Its runs, timed or not, include those on the perfect crystal, and any on an element, but not those behind its hull of competing phases."]}}